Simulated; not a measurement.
{"formula": "Ba3SrPt3", "space_group": "R-3", "property": "relaxed structure and formation energy", "method": {"name": "r²SCAN", "program": "our DFT code", "known_error": "On alloys and other crystals with few anions or none in our tests, it missed measured formation enthalpies by 0.05 eV per atom and volumes by 1.5% on average. Its competing phases and elements may have used any of our builds. Put on one zero, their energies agreed within 0.13 meV per atom in nine of ten, but about one magnetic run in fifty ended in another state."}, "notes": ["A learned potential took the relaxation's first steps, and DFT finished it. No distortion of lower symmetry was looked for, except any that an order of spins or orbitals brings, so the crystal may be unstable against one.", "The values with spin–orbit coupling rest on a further run, with no atom moved and the spins started along c. All the others leave it out. In our tests on six compounds, our DFT code and VASP differed by 0.01 eV per atom on average in the coupling's effect on the formation energy.", "The hull is built from a list of measured and predicted phases of these elements, in the same method. Most of those were relaxed by a learned potential and then loosely by DFT, which in a few left the potential's cell as it was.", "In our tests the cohesive energies of 22 transition metals missed by 0.4 eV per atom on average, and a compound carries its elements' errors in proportion.", "The states at the Fermi level are averaged over about 0.1 eV.", "The formation energy is relative to bcc Ba, fcc Sr (ferromagnetic in r²SCAN, unlike the real metal; the moments lower that metal by about 8 meV per Sr atom) and fcc Pt.", "Our list of phases has no other structure of this formula, so none was compared."], "caution": "Some of these results are doubtful; see the notes after them.", "values": {"formation_energy_eV_per_atom": -0.782, "energy_above_hull_meV_per_atom": 43, "cohesive_energy_eV_per_atom": 4.35, "band_gap_eV": 0.0, "states_at_fermi_level_per_eV_per_atom": 0.45, "unenhanced_sommerfeld_coefficient_mJ_per_K2_per_mol_of_atoms": 1.05, "density_g_per_cm3": 7.56, "volume_Å3_per_atom": 34.06, "magnetic_order": "ferromagnetic", "kind_of_order_is_decided_in_this_method": false, "net_moment_μB_per_formula_unit": 0.38, "formation_energy_with_spin_orbit_eV_per_atom": -0.718, "band_gap_with_spin_orbit_eV": 0.0, "dimensions_of_bonding": 3, "is_polar": false, "nearest_neighbours_Å": {"Pt–Pt": 3.04, "Sr–Pt": 3.06, "Ba–Pt": 3.14}, "neighbours": {"Ba": "5 Pt at 3.14 to 3.50 Å, 1 Sr at 3.87 Å and 1 Ba at 3.98 Å", "Sr": "6 Pt (3 at 3.06 and 3 at 3.21 Å) and 3 Ba at 3.87 Å", "Pt": "1 Pt at 3.04 Å, 2 Sr at 3.06 and 3.21 Å and 5 Ba at 3.14 to 3.50 Å"}, "lowest_mixture_of_other_formulas": [{"formula": "BaPt", "space_group": "P6_3/mmc", "share_of_atoms": 0.476, "formation_energy_eV_per_atom": -0.893, "structure_is_from": "the Materials Project"}, {"formula": "Ba2Pt", "space_group": "R-3m", "share_of_atoms": 0.286, "formation_energy_eV_per_atom": -0.723, "structure_is_from": "Alexandria"}, {"formula": "Sr3Pt2", "space_group": "R-3", "share_of_atoms": 0.238, "formation_energy_eV_per_atom": -0.808, "structure_is_from": "the Materials Project"}], "energy_above_that_mixture_meV_per_atom": 43}, "structure": {"cell": {"a": 9.497, "c": 18.313}, "sites": [["Ba", "18f", 0.0204, 0.2823, 0.0988], ["Sr", "6c", 0, 0, 0.3274], ["Pt", "18f", 0.0052, 0.3938, 0.939]], "relaxed_in": "r²SCAN", "before_relaxation": {"source": "a calculated one from the Alexandria database", "space_group": "R-3", "cell": {"a": 9.532, "c": 18.66}, "sites": [["Ba", "18f", 0.019, 0.2827, 0.0992], ["Sr", "6c", 0, 0, 0.3276], ["Pt", "18f", 0.0052, 0.3923, 0.9391]]}}, "notes_on_the_results": {"notes": ["The magnetic order is undecided, since no order with opposed spins was tried. DFT often gives a metal weak moments that the real one lacks, so this one's may not be real.", "Its states at the Fermi level have no value with spin–orbit coupling, since the ground state and the further runs with it and without it don't all have the same net moment, which may or may not be the coupling's doing."]}, "run_times": {"relaxation_and_ground_state": ["The learned potential PET-MAD, first guess at the structure, which DFT may not use (14 atoms): 12 s on 4 vCPUs (AMD EPYC).", "Our DFT code, r²SCAN single point, 2 runs (14 atoms): 11 s (80 k-points, light settings) and 13 s (3×3×3 k-mesh, spin-polarised) on 4 vCPUs (AMD EPYC).", "Our DFT code, r²SCAN single point, 4 runs (14 atoms): from 8 s (6×6×6 k-mesh) to 18 s (6×6×6 k-mesh, spin-polarised) on 16 vCPUs, summing to 50 s.", "Our DFT code, r²SCAN relaxation, 2 runs (14 atoms, 80 k-points, 4 steps): 9 s and 35 s (spin-polarised) on 16 vCPUs.", "Our DFT code, r²SCAN single point with band energies (14 atoms, 6×6×6 k-mesh, bands at 103 k-points, spin-polarised): 43 s on 16 vCPUs (AMD EPYC).", "Our DFT code, r²SCAN single point with density of states (14 atoms, 50 k-points, 400-point k-mesh for the density of states, spin-polarised): 36 s on 16 vCPUs (Intel Xeon).", "Our DFT code, r²SCAN+SOC single point with density of states (14 atoms, 50 k-points, 400-point k-mesh for the density of states): 53 s on 16 vCPUs (AMD EPYC).", "Together these used 63 vCPU-minutes."]}}